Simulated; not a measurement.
{"formula": "In5As3S3", "space_group": "Pmm2", "property": "phonon spectrum", "method": {"name": "harmonic phonons by finite displacements in r²SCAN+rVV10", "program": "The DFT code for the forces and phonopy 4.13 for the interpolation, with our own scripts for the force constants and sums", "known_error": "In our tests of r²SCAN on insulators without moments, the highest optical frequency at Γ, without any longitudinal shift, was typically 1.3% from the measured one (91 crystals) and the entropy at 298 K 1.2% (62), with nine in ten within about 6 and 4%, but one soft polar mode was 30% too low."}, "notes": ["The force constants are from frozen waves at 8 distinct wavevectors, on a superlattice that is at least 8 Å across.", "The LO–TO splitting is from Born charges and ε∞ found by perturbation theory with r²SCAN.", "The optical frequencies at Γ are without the shift of the longitudinal modes.", "The sums over the modes are given whether or not the crystal survives to each temperature, and leave out anharmonicity and thermal expansion.", "An instability between the calculated wavevectors could be missed, as could a weak one to a uniform strain.", "The Debye temperature is that of a Debye spectrum with the same mean frequency, and can lie far from the usual one, which rests on the sound waves.", "The dispersion's lines are in the reciprocal axes of the conventional cell, and run from Γ up to the wave that doubles the primitive cell. A point with * is interpolated, which is least sure for the lowest branches, and can make a real mode imaginary. At ζ = 0 the longitudinal modes have their shift for that direction. On a superlattice under 10 Å across, a low mode with * can be off by half or more, as one was in our test of HfVGe. Here the interpolation may well make the lowest modes too soft.", "Wavevectors q are in the reciprocal axes of the conventional cell."], "caution": "Some of these results are doubtful; see the notes after them.", "structure": {"cell": {"a": 4.167, "b": 12.451, "c": 5.933}, "sites": [["In", "1a", 0, 0, 0], ["In", "2g", 0, 0.3485, 0.0274], ["In", "2h", 0.5, 0.1768, 0.5052], ["As", "1c", 0.5, 0, 0.2634], ["As", "2g", 0, 0.1779, 0.7669], ["S", "1b", 0, 0.5, 0.7775], ["S", "2h", 0.5, 0.3461, 0.2776]], "relaxed_in": "r²SCAN+rVV10", "starting_structure": "a calculated one, made by putting other elements into a structure from the Materials Project or the Crystallography Open Database and relaxing it with the learned potential PET-OMat"}, "values": {"has_imaginary_modes": null, "highest_frequency_cm-1": 378, "optical_frequencies_at_gamma_cm-1": [32, 45, 45, 50, 52, 56, 56, 64, 89, 90, 104, 125, 160, 190, 202, 209, 216, 219, 221, 225, 226, 229, 233, 237, 246, 247, 296, 310, 320, 361], "highest_longitudinal_frequency_at_gamma_cm-1": 378, "frequencies_at_zone_boundary_cm-1": {"q = (0, 1/2, 0)": [9, 17, 28, 37, 41, 48, 48, 54, 54, 65, 66, 68, 96, 101, 130, 158, 190, 203, 209, 216, 219, 221, 225, 226, 233, 236, 246, 246, 247, 307, 309, 320, 378], "q = (0, 0, 1/2)": [35, 37, 40, 44, 44, 44, 46, 47, 52, 54, 74, 76, 84, 127, 135, 147, 198, 201, 216, 217, 221, 221, 224, 224, 231, 231, 236, 248, 249, 298, 316, 325, 357], "q = (0, 1/2, 1/2)": [36, 37, 41, 41, 44, 47, 48, 49, 53, 55, 70, 80, 88, 118, 129, 153, 199, 201, 216, 216, 221, 224, 224, 224, 230, 231, 234, 248, 250, 299, 315, 324, 359], "q = (1/2, 0, 1/2)": [40, 43, 46, 46, 58, 63, 65, 76, 81, 96, 98, 99, 106, 149, 151, 154, 192, 201, 204, 215, 222, 222, 222, 225, 229, 233, 236, 275, 277, 294, 302, 313, 350], "q = (1/2, 1/2, 1/2)": [45, 48, 48, 55, 61, 61, 65, 68, 81, 92, 98, 98, 107, 146, 148, 155, 194, 200, 202, 217, 222, 222, 222, 227, 228, 232, 236, 274, 277, 297, 299, 313, 351], "q = (1/2, 0, 0)": [46, 50, 51, 53, 56, 62, 67, 71, 71, 88, 91, 94, 105, 144, 145, 160, 206, 208, 210, 215, 217, 220, 221, 225, 228, 232, 236, 278, 283, 295, 302, 314, 349], "q = (1/2, 1/2, 0)": [50, 51, 51, 54, 60, 61, 65, 73, 74, 88, 90, 95, 104, 134, 144, 167, 207, 208, 209, 215, 216, 220, 221, 225, 228, 231, 235, 277, 283, 296, 301, 314, 350]}, "dispersion_cm-1": {"(ζ, 0, 0)": {"ζ = 0": [0, 0, 0, 32, 45, 46, 52, 56, 56, 56, 64, 89, 90, 104, 125, 160, 190, 202, 209, 216, 219, 222, 225, 229, 233, 233, 237, 246, 277, 296, 310, 320, 361], "ζ = 1/4*": [24, 34, 35, 44, 54, 57, 58, 67, 77, 77, 87, 88, 100, 112, 141, 158, 190, 202, 209, 213, 220, 225, 227, 229, 230, 232, 237, 265, 281, 295, 305, 317, 354], "ζ = 1/2": [46, 50, 51, 53, 56, 62, 67, 71, 71, 88, 91, 94, 105, 144, 145, 160, 206, 208, 210, 215, 217, 220, 221, 225, 228, 232, 236, 278, 283, 295, 302, 314, 349]}, "(0, ζ, 0)": {"ζ = 0": [0, 0, 0, 32, 45, 45, 50, 52, 56, 57, 64, 90, 90, 104, 125, 160, 190, 202, 209, 216, 219, 221, 225, 226, 233, 237, 245, 246, 247, 305, 310, 320, 378], "ζ = 1/4*": [6, 11, 25, 30, 43, 46, 49, 53, 56, 58, 66, 80, 94, 103, 128, 159, 190, 203, 209, 216, 219, 221, 225, 226, 233, 237, 245, 246, 247, 306, 310, 320, 378], "ζ = 1/2": [9, 17, 28, 37, 41, 48, 48, 54, 54, 65, 66, 68, 96, 101, 130, 158, 190, 203, 209, 216, 219, 221, 225, 226, 233, 236, 246, 246, 247, 307, 309, 320, 378]}, "(0, 0, ζ)": {"ζ = 0": [0, 0, 0, 32, 45, 45, 50, 52, 56, 56, 64, 89, 90, 107, 125, 160, 190, 202, 209, 217, 221, 225, 226, 229, 233, 236, 240, 246, 247, 296, 319, 324, 361], "ζ = 1/4*": [14, 28, 36, 43, 43, 44, 47, 49, 53, 54, 58, 82, 94, 113, 139, 151, 193, 199, 214, 221, 221, 225, 225, 226, 230, 231, 238, 247, 248, 297, 318, 324, 359], "ζ = 1/2": [35, 37, 40, 44, 44, 44, 46, 47, 52, 54, 74, 76, 84, 127, 135, 147, 198, 201, 216, 217, 221, 221, 224, 224, 231, 231, 236, 248, 249, 298, 316, 325, 357]}}, "density_of_states": {"bin_width_cm-1": 20, "percent_of_modes": [1, 4, 15, 9, 9, 3, 2, 5, 0, 4, 9, 20, 2, 4, 3, 5, 1, 3, 0]}, "mean_frequency_cm-1": 165, "mean_frequency_by_element_cm-1": {"In": 121, "As": 179, "S": 224}, "debye_temperature_of_the_mean_frequency_K": 317, "widest_gap_cm-1": 24, "branch_groups": [{"branches": 16, "range_cm-1": [0, 167], "kinetic_energy_percent": {"In": 69, "As": 16, "S": 16}}, {"branches": 13, "range_cm-1": [189, 283], "kinetic_energy_percent": {"As": 50, "In": 26, "S": 24}}, {"branches": 3, "range_cm-1": [294, 325], "kinetic_energy_percent": {"S": 83, "In": 17}}, {"branches": 1, "range_cm-1": [349, 378], "kinetic_energy_percent": {"S": 85, "In": 15}}], "zero_point_energy_meV_per_atom": 30.7, "vibrational_free_energy_meV_per_atom": {"50 K": 29, "100 K": 24, "200 K": 1, "298 K": -33, "600 K": -178, "1000 K": -430}, "vibrational_entropy_J_per_K_mol_atoms": {"50 K": 6.6, "100 K": 15.0, "200 K": 28.2, "298 K": 37.2, "600 K": 54.0, "1000 K": 66.6}, "isochoric_heat_capacity_J_per_K_mol_atoms": {"50 K": 8.9, "100 K": 15.8, "200 K": 21.6, "298 K": 23.3, "600 K": 24.5, "1000 K": 24.8}, "isochoric_specific_heat_at_298_K_J_per_g_K": 0.287, "mean_on_site_force_constant_N_per_m": {"In": 144, "As": 164, "S": 114}, "rms_displacement_along_one_axis_at_298_K_Å": null, "rms_displacement_along_one_axis_at_0_K_Å": null, "rms_displacement_by_axis_at_298_K_Å": null}, "ground_state": {"method": "r²SCAN+rVV10", "program": "dft", "energy_above_hull_meV_per_atom": 55, "magnetic_order": "none"}, "notes_on_the_results": {"notes": ["No mode is imaginary at the wavevectors that were calculated. Between them the interpolation dips to 12i cm⁻¹ in a few modes, which is probably its own error. Calculated directly at q = (1/8, 1/2, 0), where it gave 12i, the lowest mode is 28 cm⁻¹.", "The zone's boundary is listed only where a wave doubles the cell. The softest mode there has 66% of its kinetic energy on In and 28% on As, and moves the atoms mostly along a.", "The displacements are unsettled and may be far off, and the sums at 50 to 200 K are less sure than the rest, since they rest on the longest waves, which the interpolation makes too soft.", "A mode at Γ or on the zone's boundary is too soft, beside the calculation's noise, to be sure of its frequency or that it's real.", "The remaining notes are on the crystal's structure and ground state.", "At its size, the gap in r²SCAN+rVV10 is typically 20 to 40% too narrow, by our tests, and can be under half the real one."]}, "run_times": {"this_property": ["r²SCAN+rVV10 single point, 44 runs: from 33 s (11 atoms, 192 k-points) to 7.3 min (22 atoms, 96 k-points) on 4 vCPUs, summing to 2.1 h.", "r²SCAN+rVV10 single point, 48 runs: from 12 s (11 atoms, 192 k-points) to 7.1 min (88 atoms, 24 k-points) on 16 vCPUs, summing to 82 min.", "r²SCAN+rVV10 single point, 10 runs (22 atoms, 96 k-points): 4 to 5 s each on one H100 GPU, summing to 42 s.", "r²SCAN DFPT permittivity and Born charges with their ground state (11 atoms, 150 k-points, further k-points of its own for the field's response): 65 s on 16 vCPUs (AMD EPYC).", "phonopy, phonon spectrum and thermal properties from given force constants (11 atoms): 4 s on 4 vCPUs (Intel Xeon).", "phonopy, phonon density of states from given force constants (11 atoms): 2 s on 4 vCPUs (Intel Xeon).", "phonopy, phonon dispersion from given force constants (11 atoms): 1 s on 4 vCPUs (Intel Xeon).", "Together these used 31 vCPU-hours and 42 s of an H100."]}}